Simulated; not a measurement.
{"formula": "RbCuMgS2", "space_group": "Cmme", "property": "relaxed structure and formation energy", "method": {"name": "r²SCAN+rVV10", "program": "dft"}, "notes": ["A learned potential took the relaxation's first steps, and DFT finished it. No distortion of lower symmetry was looked for, except any that an order of spins or orbitals brings, so the crystal may be unstable against one.", "The hull is built from a list of measured and predicted phases of these elements, in the same method. Most of those were relaxed by a learned potential and then loosely by DFT, which in a few left the potential's cell as it was.", "In our tests the cohesive energies of 22 transition metals missed by 0.4 eV per atom on average, and a compound carries its elements' errors in proportion.", "The formation energy is relative to bcc Rb, fcc Cu, hcp Mg and orthorhombic S₈.", "Our list of phases has no other structure of this formula, so none was compared.", "r²SCAN+rVV10 puts Cu's and Ag's filled d levels too high, so such a compound's gap is typically 0.6 to 1.1 eV too narrow, and can close."], "values": {"formation_energy_eV_per_atom": -1.189, "energy_above_hull_meV_per_atom": 12, "cohesive_energy_eV_per_atom": 3.77, "band_gap_eV": 2.49, "gap_is_direct": true, "least_direct_gap_eV": 2.49, "density_g_per_cm3": 3.33, "volume_Å3_per_atom": 23.7, "magnetic_order": "none", "dimensions_of_bonding": 3, "is_polar": false, "nearest_neighbours_Å": {"Cu–S": 2.14, "Mg–S": 2.46, "Rb–S": 3.39}, "neighbours": {"Rb": "8 S (2 at 3.39, 2 at 3.47 and 4 at 3.66 Å) and 2 Cu at 3.67 Å [RbS₈ cube]", "Cu": "2 S at 2.14 Å (180° apart)", "Mg": "4 S at 2.46 Å [MgS₄ tetrahedron, angles 103 to 119°]", "S": "1 Cu at 2.14 Å, 2 Mg at 2.46 Å and 4 Rb (1 at 3.39, 1 at 3.47 and 2 at 3.66 Å)"}, "shortest_distances_of_other_pairs_Å": {"Cu–Cu": 3.08, "Mg–Mg": 3.08, "Cu–Mg": 3.2}, "lowest_mixture_of_other_formulas": [{"formula": "Rb3Cu4S4", "space_group": "Pbam", "share_of_atoms": 0.44, "formation_energy_eV_per_atom": -0.8, "structure_is_by_analogy": true}, {"formula": "Rb2Mg3S4", "space_group": "Ibam", "share_of_atoms": 0.36, "formation_energy_eV_per_atom": -1.604, "structure_is_by_analogy": true}, {"formula": "MgS", "space_group": "Fm-3m", "share_of_atoms": 0.16, "formation_energy_eV_per_atom": -1.699, "structure_is_from": "the Materials Project"}, {"formula": "Cu", "share_of_atoms": 0.04}], "energy_above_that_mixture_meV_per_atom": 12}, "structure": {"cell": {"a": 6.154, "b": 13.719, "c": 5.615}, "sites": [["Rb", "4g", 0, 0.25, 0.2308], ["Cu", "4c", 0, 0, 0], ["Mg", "4b", 0.25, 0, 0.5], ["S", "8m", 0, 0.1069, 0.7218]], "relaxed_in": "r²SCAN+rVV10", "before_relaxation": {"source": "a calculated one from the Alexandria database", "space_group": "P2/c", "cell": {"a": 7.604, "b": 5.672, "c": 6.311, "beta": 112.83}, "sites": [["Rb", "2e", 0, 0.2682, 0.25], ["Cu", "2b", 0.5, 0.5, 0], ["Mg", "2f", 0.5, 0.9994, 0.25], ["S", "4g", 0.2908, 0.2197, 0.9025]]}}, "notes_on_the_results": {"notes": ["The crystal's relaxation began in space group P2/c with 10 atoms in the primitive cell, and ended within 0.03 Å of the higher symmetry of space group Cmme.", "Through its 4 S, Mg shares edges with 2 Mg. That count leaves out Rb and Cu.", "No moments survive from a start with parallel spins.", "The band gap is direct, at the zone-boundary point k = (0, 1, 0). The valence bands are as high at Γ, to within 0.01 eV. Here k is in the reciprocal axes of the conventional cell."], "on_the_method": {"known_error": "On compounds with a large volume per atom in our tests, it missed measured formation enthalpies by 0.06 eV per atom and volumes by 1.7% on average. Its competing phases and elements may have used any of our builds. Put on one zero, their energies agreed within 0.13 meV per atom in nine of ten, but about one magnetic run in fifty ended in another state."}}, "run_times": {"relaxation_and_ground_state": ["The learned potential PET-MAD, first guess at the structure, which DFT may not use (10 atoms): 13 s on 4 vCPUs (AMD EPYC).", "r²SCAN+rVV10 single point (10 atoms, 36 k-points, spin-polarised): 15 s on 4 vCPUs (Intel Xeon).", "r²SCAN+rVV10 relaxation, 2 runs (10 atoms): 7 s (36 k-points, 6 steps) and 11 s (160 k-points, 2 steps) on 16 vCPUs.", "r²SCAN+rVV10 relaxation (10 atoms, 36 k-points, 2 steps): 11 s on 4 vCPUs (Intel Xeon).", "r²SCAN+rVV10 single point with band energies (10 atoms, 36 k-points, bands at 106 k-points): 10 s on 16 vCPUs (Intel Xeon).", "r²SCAN+rVV10 single point with band energies (10 atoms, 36 k-points, bands at 33 k-points): 14 s on 4 vCPUs (Intel Xeon).", "Together these used 11 vCPU-minutes."]}}